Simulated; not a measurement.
{"formula": "HfV2MoO6", "space_group": "R3", "property": "band gap and magnetic moments under pressure", "method": {"name": "r²SCAN+U (U = 1 eV on V and 2.7 eV on Mo), from cells of slightly less and more volume with the shape and atoms relaxed, at 0 K", "program": "our DFT code", "known_error": "In our tests of r²SCAN on nine mostly stiff crystals without moments, the gap's dE/d ln V was on average 1.0 eV from the measured one and its dE/dP 7 meV per GPa, though a soft crystal's error per GPa can be many times that, and those tests say nothing of a magnet's slopes."}, "notes": ["The slopes leave out spin–orbit coupling, which can change them.", "The remaining notes are on the crystal's structure and ground state.", "In r²SCAN+U, our DFT code puts Mo₂O₃, of which our lists have no measured sample, 0.2 eV per Mo below a mixture of Mo and MoO₂, with the metal at its fitted energy. VASP, whose U acts on other orbitals, puts it 0.1 eV above. So the energy of a reaction in which trivalent Mo changes its valence is unsure by a few tenths of an eV per Mo, which can bear on the energy above the hull.", "The gap in r²SCAN+U may be too narrow, but a U on Mo or W can also open a gap in a crystal that is really a metal.", "r²SCAN+U can choose the wrong magnetic order, or give one to a crystal that really has none."], "caution": "Some of these results are doubtful; see the notes after them.", "values": {"gap_slope_with_pressure_meV_per_GPa": -5.8, "gap_slope_with_log_volume_eV": 1.14, "least_direct_gap_slope_with_log_volume_eV": 0.88, "log_moment_slope_with_log_volume": 0.34, "hydrostatic_bulk_modulus_GPa": 194}, "structure": {"cell": {"a": 5.218, "c": 14.505}, "sites": [["Hf", "3a", 0, 0, 0], ["V", "3a", 0, 0, 0.198], ["V", "3a", 0, 0, 0.7017], ["Mo", "3a", 0, 0, 0.5042], ["O", "9b", 0.0013, 0.3029, 0.6045], ["O", "9b", 0.0321, 0.6807, 0.7655]], "relaxed_in": "r²SCAN+U (U = 1 eV on V and 2.7 eV on Mo)", "starting_structure": "a calculated one from the Alexandria database"}, "ground_state": {"method": "r²SCAN+U", "program": "our DFT code", "energy_above_hull_meV_per_atom": 65, "band_gap_eV": 0.94, "band_gap_with_spin_orbit_eV": 0.92, "magnetic_order": "antiferromagnetic"}, "notes_on_the_results": {"notes": ["With 2% less and more volume (steps of 0.02 in ln V), and the shape and atoms relaxed, in the same magnetic order, the pressure changes by +4.05 and −3.73 GPa, which is a bulk modulus of 194 GPa. Each 1% of volume changes a by 0.33% and c by 0.35%.", "The r²SCAN+U gap changes by −22 meV when squeezed and by +24 meV when stretched, so dE/d ln V is 1.14 eV and dE/dP is −5.8 meV per GPa.", "The least direct gap changes by −16 meV when squeezed and by +19 meV when stretched, so its dE/d ln V is 0.88 eV and its dE/dP is −4.5 meV per GPa.", "The integral of the spin density's size, which is 0.76 μB per atom, changes by −0.71% when squeezed and by +0.67% when stretched, so d ln m/d ln V is 0.34.", "A slope of under 1 eV in the volume is within the method's error, so even its sign is unsure.", "The remaining notes are on the crystal's structure and ground state.", "The crystal's relaxation began in space group P1 with 10 atoms in the primitive cell, and ended within 0.03 Å of the higher symmetry of space group R3.", "The lowest calculated mixture of competing phases rests on the fitted energy of Mo, with which that metal's compounds are usually off by 0.1 eV for each of its atoms, and seldom by over 0.3. Alloys and other metal-rich compounds of Mo are left out in r²SCAN+U, and one of them might lower the mixture."]}, "run_times": {"this_property": ["Our DFT code, r²SCAN+U relaxation in a fixed cell, 5 runs (20 atoms, 196 k-points, spin-polarised): from 18 s (1 step) to 68 s (5 steps) on 16 vCPUs, summing to 3.2 min.", "Our DFT code, r²SCAN+U single point with band energies, 3 runs (20 atoms, 196 k-points, bands at 28 k-points, spin-polarised): 28 to 37 s each on 16 vCPUs (Intel Xeon), summing to 94 s.", "Together these used 77 vCPU-minutes."]}}